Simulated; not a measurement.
{"material": "amorphous HfSiO₄", "defect": "interstitial O", "method": "These results are calculated by density functional theory, in the hybrid HSE06 unless a key names another functional. The film is modelled by 6 periodic cells, with no surface, which were chosen from 8 for a low energy, a wide gap and few dangling bonds. First the learned potential PET-MAD-S 1.6 quenched them from the melt at about 70 K/ps, with springs to keep hot anions from pairing. r²SCAN then aged each by keeping whichever of over 100 local disturbances lowered it, and r²SCAN+rVV10 relaxed it to zero stress. Plain r²SCAN then relaxed its atoms once more. Each site is a random hollow of a cell. The film only relaxes about the defect, and isn't melted or annealed with it. The search can move the defect by a bond or more, and to another place at each charge. Our plane-wave PAW DFT code relaxed each charge at fixed volume and spin, first in r²SCAN (500 eV) from distorted starts and from the neighbouring charges' structures, and then in HSE06 (450 eV) from the best of those, at Γ. Spin–orbit coupling and zero-point motion are left out. Charged cells have Kumagai and Oba's correction, and vertical levels that of Gake et al., both in our own code, with the film's dielectric constants from perturbation theory in r²SCAN, at Γ in one to three of its cells.", "known_error": "In our tests, mostly on vacancies, H and main-group guests in oxides and nitrides, a site's thermodynamic level in HSE06 moved by 0.05 eV in VASP at the same structures (root mean square), by 0.2 in a cell four times as large, and by 0.2 with 60% more starts, which moved a mean of six sites by 0.1. Most hardly moved, and a few by 1 eV or more. Those starts moved HSE06's vertical levels by 0.4 eV, and formation energies in both HSE06 and r²SCAN by 0.2, apart from two sites in Si₃N₄. Where we compared them, HSE06's gaps of such cells lay from about 1.5 eV under measured ones (SiO₂ and AlN) to about 1 over (Nb₂O₅), so whether a level near an edge is in a real film's gap isn't settled.", "check_against_measurements": "In HSE06, eleven vertical levels in amorphous oxides were 0.9 eV from measured absorption, photoemission and detrapping energies (root mean square), which misses our bar of 0.6, though an absorption also has the attraction that these leave out. The error in a change was 1.2 eV, against 2.1 for predicting none. HSE06's thermodynamic levels in two silicate glasses failed against redox potentials in melts: under 80% of pairs were in order, and changes were worse than predicting none. A melt compensates each charge and these cells don't, and the errors follow the defect's charge, by about 1 eV for each unit.", "definitions": "A level is the Fermi level at which two relaxed charges are equal in energy, whatever barrier lies between them. A vertical level keeps the atoms of its first charge, and has no attraction between electron and hole. Each method's edges are its own highest filled and lowest empty levels of the same cell with nothing added. They can be tail states, and they and the film's own traps can lie on the miscoordinated atoms that a fast quench leaves. U is the level at which a charge gains an electron less that at which it loses one. It is given only at sites where every carrier is on or beside the defect, so its mean needn't be the difference of the mean levels. A carrier counts as spread if under about half of it lies in a sphere of 15 atoms' volume. So small a cell can't hold a shallow, hydrogen-like state. A state with no unpaired electron is spin-restricted. Each method has its own state of each charge, which is the lowest that it found, except that one with a spread carrier has to be 0.7 eV lower to count, and one with a carrier trapped elsewhere 0.5 eV. Charges that weren't tried can be lower, as the film itself can trap further carriers. A bond is any contact within 0.45 Å of the covalent radii's sum that no third atom bridges at over 80°. Formation energies have the Fermi level at the method's own valence edge, and exchange atoms with O₂ molecules. They leave out what the glass itself gained, where undoing the defect shows a gain. An atom's spin or share is that in its Voronoi cell.", "charges_tried": ["+1", "0", "−1", "−2"], "site": "1 of 6", "place_angstrom": [5.65, 8.56, 2.94], "the_host_cells_atoms_by_number_of_bonds_in_r2scan": {"Hf": {"5": 2, "6": 12, "7": 2, "8": 2}, "O": {"2": 36, "3": 31, "4": 5}, "Si": {"4": 17, "5": 1}}, "structure_before_relaxing_made_from_the_r2scan_host": {"lattice_angstrom": [[11.572, 0.355, 0.356], [0.357, 11.033, -0.283], [0.352, -0.285, 11.253]], "positions_angstrom": {"Hf1": [3.25, 3.2, 6.67], "Hf2": [8.77, 5.44, 6.01], "Hf3": [0.59, 6.2, 6.61], "Hf4": [2.67, 8.62, 6.15], "Hf5": [2.84, 6.57, 9.41], "Hf6": [0.67, 9.71, -0.12], "Hf7": [3.5, 2.41, 3.36], "Hf8": [0.32, 1.63, 1.77], "Hf9": [6.57, 3.13, 6.55], "Hf10": [3.47, 0.75, 0.31], "Hf11": [0.49, 3.52, 4.79], "Hf12": [5.27, 6.72, 6.67], "Hf13": [10.59, 7.65, 10.1], "Hf14": [1.68, 0.74, 9.2], "Hf15": [11.48, 4.37, 10.07], "Hf16": [1.31, 0.48, 5.88], "Hf17": [6.05, 4.79, 9.26], "Hf18": [9.54, 1.51, 6.75], "O19": [0.95, 11.45, 3.17], "O20": [2.25, 2.2, 5.0], "O21": [1.36, 9.3, 1.7], "O22": [9.23, 7.22, 6.86], "O23": [10.44, 0.63, 1.52], "O24": [2.72, 4.37, 1.02], "O25": [3.57, 7.61, -0.39], "O26": [12.03, 2.6, 9.55], "O27": [6.79, 7.86, 6.3], "O28": [2.51, 6.87, 7.48], "O29": [1.27, 7.74, 10.05], "O30": [8.77, 8.81, 4.76], "O31": [7.35, 1.3, 6.93], "O32": [4.82, 6.25, 8.56], "O33": [0.79, 5.78, 1.98], "O34": [4.19, 7.6, 5.08], "O35": [7.98, 6.93, 1.69], "O36": [8.7, 7.55, 10.51], "O37": [-0.24, 2.93, 3.08], "O38": [8.14, 6.01, 4.29], "O39": [10.87, 5.4, 5.78], "O40": [4.35, 8.7, 7.47], "O41": [11.38, 2.32, 6.17], "O42": [5.96, 10.83, 7.88], "O43": [2.33, 1.64, 7.45], "O44": [4.88, 3.63, 7.69], "O45": [1.59, -0.82, 7.57], "O46": [10.54, 9.04, 8.75], "O47": [7.94, 2.31, 10.97], "O48": [0.63, 8.27, 6.69], "O49": [7.37, 4.51, 2.29], "O50": [1.61, 0.21, 11.35], "O51": [9.88, 5.38, 2.55], "O52": [4.13, 5.16, 5.46], "O53": [1.75, 9.58, 4.54], "O54": [8.53, -0.8, 2.84], "O55": [9.13, 0.39, 5.13], "O56": [3.86, 10.68, 9.33], "O57": [8.26, 9.83, 7.06], "O58": [7.31, 3.33, 8.68], "O59": [2.26, 4.65, 9.83], "O60": [8.8, 3.46, 6.42], "O61": [4.78, 4.02, 10.45], "O62": [3.35, 6.24, 2.9], "O63": [3.01, 2.12, 10.37], "O64": [1.59, 4.37, 6.51], "O65": [11.44, 6.11, 8.83], "O66": [4.05, 9.95, 0.64], "O67": [9.31, 1.62, 8.73], "O68": [11.15, 5.99, 11.46], "O69": [11.04, 9.53, 3.81], "O70": [12.18, 10.65, 9.55], "O71": [4.76, 1.98, 5.74], "O72": [7.08, 1.96, 2.25], "O73": [11.33, 11.1, 6.94], "O74": [7.05, 5.64, 10.69], "O75": [2.15, 4.15, 3.54], "O76": [9.59, 4.01, 9.84], "O77": [5.38, 1.24, 0.36], "O78": [3.33, -0.32, 5.83], "O79": [6.33, 10.63, 5.29], "O80": [10.3, 9.41, 0.4], "O81": [6.86, 3.3, 4.59], "O82": [6.02, 8.14, 0.68], "O83": [4.99, 3.48, 2.77], "O84": [5.7, 8.91, 9.7], "O85": [4.37, 0.65, 3.6], "O86": [2.46, 1.77, 1.84], "O87": [7.9, 0.17, 0.53], "O88": [1.85, 6.72, 5.0], "O89": [11.48, 3.96, 0.87], "O90": [6.81, 5.27, 6.91], "Si91": [6.59, 3.31, 3.01], "Si92": [7.07, 10.86, 6.71], "Si93": [3.26, 3.67, 10.72], "Si94": [2.26, 5.2, 2.3], "Si95": [9.12, -0.37, 1.41], "Si96": [0.91, 9.81, 3.16], "Si97": [11.12, 5.43, 1.56], "Si98": [4.96, 9.76, 8.54], "Si99": [8.31, 8.41, 6.26], "Si100": [9.52, 10.05, 4.04], "Si101": [4.74, 8.7, -0.11], "Si102": [7.26, 7.19, 0.26], "Si103": [11.75, 9.94, 8.05], "Si104": [6.94, 1.49, 0.7], "Si105": [8.58, 2.77, 9.56], "Si106": [3.35, 6.29, 4.53], "Si107": [4.61, 0.39, 5.17], "Si108": [8.31, 5.74, 2.7], "O109": [5.65, 8.56, 2.94]}}, "gap_in_hse06_ev": 5.88, "gap_in_r2scan_ev": 4.72, "levels": [{"charges": "+1/0", "above_valence_edge_in_hse06_ev": 1.15, "below_conduction_edge_in_hse06_ev": 4.73, "above_valence_edge_in_r2scan_ev": 0.35}, {"charges": "0/−1", "above_valence_edge_in_hse06_ev": 1.94, "below_conduction_edge_in_hse06_ev": 3.94, "above_valence_edge_in_r2scan_ev": 0.92}, {"charges": "−1/−2", "above_valence_edge_in_hse06_ev": 2.08, "below_conduction_edge_in_hse06_ev": 3.8, "above_valence_edge_in_r2scan_ev": 1.32}], "vertical_levels": [{"from_charge": "+1", "to_charge": "0", "above_valence_edge_in_hse06_ev": 2.86, "below_conduction_edge_in_hse06_ev": 3.02}, {"from_charge": "−1", "to_charge": "−2", "above_valence_edge_in_hse06_ev": 4.04, "below_conduction_edge_in_hse06_ev": 1.84}, {"from_charge": "−2", "to_charge": "−1", "above_valence_edge_in_hse06_ev": 0.58, "below_conduction_edge_in_hse06_ev": 5.3}], "u_by_charge_in_hse06_ev": {"0": 0.8, "−1": 0.14}, "states_in_hse06": [{"charge": "+1", "unpaired_electrons": 1, "carriers": "on or beside the defect", "lowest_of_the_charges_tried_at_fermi_levels": "below 1.15 eV", "formation_energy_in_hse06_ev": -0.12, "formation_energy_in_r2scan_ev": 0.43, "correction_included_in_hse06_ev": 0.28, "bonds_of_the_added_O": "O at 1.28, Hf at 2.14, Hf at 2.30 Å", "O_atoms_that_moved_over_1.2_angstrom_and_may_have_moved_the_defect": 1, "new_bonds_between_anions": ["O60–O109 at 1.28 Å"], "atoms_with_most_spin": [{"atom": "O60", "spin": 0.55, "from_the_added_atom_angstrom": 1.3, "bonds": "O at 1.28, Hf at 2.28, Hf at 2.48 Å"}, {"atom": "O109", "spin": 0.38}], "other_minima": [{"uncorrected_energy_over_this_in_hse06_ev": 0.2, "unpaired_electrons": 1}, {"uncorrected_energy_over_this_in_hse06_ev": 0.44, "unpaired_electrons": 1, "carriers": "some trapped elsewhere in the film"}], "unpaired_electrons_tried_in_either_method": [1, 3], "starts": {"HSE06": 3, "r²SCAN": 28}, "largest_force_ev_per_angstrom": 0.021, "relaxed_positions_of_atoms_that_moved_over_0.15_angstrom": {"Hf1": [3.03, 3.28, 6.69], "Hf2": [8.57, 5.97, 6.06], "Hf3": [0.26, 6.13, 6.61], "Hf4": [2.72, 8.53, 6.27], "Hf5": [3.04, 6.5, 9.52], "Hf6": [1.13, 9.4, -0.16], "Hf7": [3.41, 2.87, 3.36], "Hf9": [6.33, 3.23, 6.53], "Hf10": [3.56, 0.96, 0.39], "Hf11": [0.17, 3.36, 4.86], "Hf12": [5.43, 7.06, 7.0], "Hf13": [10.55, 7.57, 10.24], "Hf16": [1.48, 0.4, 5.79], "Hf18": [9.63, 1.06, 6.74], "O19": [1.13, 11.28, 3.23], "O21": [1.53, 9.13, 1.75], "O22": [9.76, 7.6, 6.59], "O24": [2.6, 4.49, 1.11], "O25": [3.24, 8.37, -0.59], "O26": [12.02, 2.45, 9.77], "O27": [7.31, 7.79, 6.53], "O28": [3.14, 6.9, 7.62], "O29": [1.25, 7.39, 10.04], "O30": [8.72, 8.92, 4.61], "O31": [7.44, 1.52, 6.64], "O32": [5.26, 6.62, 8.9], "O33": [0.59, 6.0, 1.77], "O34": [4.3, 7.15, 5.28], "O35": [7.76, 6.93, 1.74], "O37": [-0.48, 2.62, 3.2], "O38": [7.95, 6.12, 4.3], "O39": [10.59, 5.36, 5.79], "O40": [4.69, 8.98, 7.35], "O41": [11.4, 2.05, 6.32], "O42": [6.21, 11.06, 7.87], "O44": [4.67, 3.98, 7.67], "O45": [1.85, -0.79, 7.46], "O46": [10.39, 8.95, 8.84], "O48": [0.88, 8.08, 7.12], "O50": [1.81, 0.05, 11.33], "O51": [9.81, 5.49, 2.67], "O52": [3.68, 4.54, 5.0], "O53": [1.77, 9.34, 4.63], "O54": [8.65, -0.9, 2.63], "O55": [9.29, 0.34, 4.92], "O56": [4.04, 10.92, 9.29], "O57": [8.46, 10.17, 6.86], "O58": [7.12, 3.26, 8.64], "O59": [1.89, 4.65, 9.88], "O60": [9.4, 3.08, 5.71], "O61": [4.25, 4.8, 10.32], "O62": [3.05, 6.27, 3.02], "O63": [3.14, 2.29, 10.43], "O64": [1.29, 4.35, 6.61], "O65": [11.21, 6.07, 8.82], "O66": [4.34, 10.19, 0.76], "O67": [9.17, 1.55, 8.61], "O68": [10.81, 5.82, 11.42], "O69": [11.11, 9.4, 3.72], "O70": [12.41, 10.38, 9.53], "O71": [4.72, 1.97, 6.1], "O73": [11.31, 10.72, 7.02], "O74": [7.11, 5.42, 10.76], "O75": [1.59, 4.21, 3.44], "O76": [9.54, 3.96, 9.51], "O77": [5.49, 1.33, 0.21], "O78": [3.38, -0.27, 5.49], "O80": [10.57, 9.44, 0.34], "O81": [6.57, 3.33, 4.57], "O82": [5.74, 7.9, 0.48], "O83": [4.98, 3.61, 2.48], "O84": [5.85, 9.18, 9.71], "O85": [4.5, 1.23, 3.66], "O87": [8.05, 0.23, 0.43], "O88": [1.86, 6.64, 5.31], "O89": [11.39, 3.95, 0.99], "Si92": [7.13, 11.11, 6.56], "Si93": [3.0, 3.84, 10.78], "Si94": [1.93, 5.33, 2.32], "Si95": [9.3, -0.35, 1.27], "Si96": [1.02, 9.65, 3.19], "Si97": [10.94, 5.43, 1.56], "Si98": [5.16, 10.04, 8.53], "Si99": [8.63, 8.7, 6.19], "Si100": [9.62, 10.01, 3.82], "Si101": [4.74, 8.97, -0.17], "Si102": [7.14, 7.1, 0.25], "Si103": [11.67, 9.69, 8.22], "Si105": [8.49, 2.73, 9.44], "Si106": [3.23, 6.06, 4.64], "Si107": [4.65, 0.61, 5.12], "O109": [8.53, 3.84, 6.28]}}, {"charge": "0", "unpaired_electrons": 0, "carriers": "on or beside the defect", "lowest_of_the_charges_tried_at_fermi_levels": "above 1.15 eV and below 1.94 eV", "formation_energy_in_hse06_ev": 1.03, "formation_energy_in_r2scan_ev": 0.79, "bonds_of_the_added_O": "Si at 1.61, Hf at 1.95 Å", "O_atoms_that_moved_over_1.2_angstrom_and_may_have_moved_the_defect": 2, "new_bonds_between_anions": ["O29–O66 at 1.47 Å"], "unpaired_electrons_tried_in_either_method": [0, 2], "starts": {"HSE06": 3, "r²SCAN": 27}, "largest_force_ev_per_angstrom": 0.03, "relaxed_positions_of_atoms_that_moved_over_0.15_angstrom": {"Hf5": [3.05, 6.56, 9.41], "O25": [3.7, 7.43, -0.26], "O29": [1.19, 7.49, 10.28], "O66": [1.75, 8.73, -1.63], "O70": [12.07, 10.78, 9.54], "O109": [3.98, 9.92, 0.63]}}, {"charge": "−1", "unpaired_electrons": 1, "carriers": "on or beside the defect", "lowest_of_the_charges_tried_at_fermi_levels": "above 1.94 eV and below 2.08 eV", "formation_energy_in_hse06_ev": 2.97, "formation_energy_in_r2scan_ev": 1.71, "correction_included_in_hse06_ev": 0.03, "bonds_of_the_added_O": "Hf at 2.10, Hf at 2.13, Hf at 2.20 Å", "O_atoms_that_moved_over_1.2_angstrom_and_may_have_moved_the_defect": 2, "atoms_with_most_spin": [{"atom": "O109", "spin": 0.51}, {"atom": "O90", "spin": 0.5, "from_the_added_atom_angstrom": 2.1, "bonds": "Hf at 2.14, Hf at 2.20, Hf at 2.24 Å"}], "other_minima": [{"uncorrected_energy_over_this_in_hse06_ev": 0.33, "unpaired_electrons": 1}], "unpaired_electrons_tried_in_either_method": [1], "starts": {"HSE06": 3, "r²SCAN": 29}, "largest_force_ev_per_angstrom": 0.022, "relaxed_positions_of_atoms_that_moved_over_0.15_angstrom": {"Hf2": [8.67, 5.5, 6.22], "Hf3": [0.39, 6.13, 6.69], "Hf4": [2.61, 8.47, 6.27], "Hf5": [2.93, 6.44, 9.46], "Hf6": [1.1, 9.41, -0.18], "Hf7": [3.5, 2.82, 3.34], "Hf10": [3.53, 0.92, 0.33], "Hf11": [0.36, 3.44, 4.82], "Hf12": [5.61, 6.97, 6.86], "Hf13": [10.52, 7.61, 10.23], "Hf15": [11.37, 4.26, 10.07], "Hf16": [1.44, 0.44, 5.81], "O19": [1.17, 11.35, 3.2], "O21": [1.56, 9.18, 1.73], "O22": [9.56, 7.37, 6.69], "O23": [10.48, 0.8, 1.53], "O25": [3.17, 8.28, -0.57], "O26": [12.01, 2.45, 9.74], "O27": [7.06, 8.04, 6.24], "O28": [2.44, 6.78, 7.62], "O29": [1.15, 7.39, 10.09], "O30": [8.89, 8.87, 4.58], "O31": [7.38, 1.32, 6.76], "O32": [4.92, 6.53, 8.69], "O33": [0.71, 6.0, 1.7], "O34": [4.2, 7.11, 5.35], "O35": [7.68, 6.84, 1.89], "O36": [8.63, 7.52, 10.78], "O37": [-0.45, 2.69, 3.2], "O39": [10.76, 5.28, 5.86], "O40": [4.45, 8.8, 7.39], "O42": [6.13, 10.78, 7.79], "O44": [4.79, 3.91, 7.65], "O45": [1.81, -0.8, 7.44], "O46": [10.34, 9.0, 8.86], "O48": [0.61, 8.23, 6.87], "O49": [7.62, 4.34, 2.45], "O50": [1.78, 0.07, 11.29], "O51": [9.91, 5.55, 2.65], "O52": [3.7, 4.51, 4.96], "O53": [1.78, 9.38, 4.59], "O54": [8.64, -0.77, 2.69], "O55": [9.29, 0.41, 5.01], "O56": [3.99, 10.84, 9.26], "O57": [8.48, 9.99, 6.85], "O58": [7.08, 3.25, 8.69], "O59": [1.88, 4.62, 9.9], "O61": [4.25, 4.78, 10.25], "O62": [3.16, 6.24, 2.97], "O63": [3.16, 2.26, 10.37], "O64": [1.44, 4.33, 6.63], "O65": [11.2, 6.06, 8.86], "O66": [4.27, 10.15, 0.72], "O67": [9.16, 1.55, 8.67], "O68": [10.85, 5.84, 11.41], "O69": [11.14, 9.53, 3.66], "O70": [12.37, 10.36, 9.49], "O71": [4.76, 1.93, 6.05], "O73": [11.28, 11.02, 7.08], "O74": [7.03, 5.45, 10.85], "O75": [1.71, 4.19, 3.35], "O76": [9.5, 3.97, 9.6], "O77": [5.48, 1.25, 0.17], "O78": [3.35, -0.24, 5.5], "O80": [10.56, 9.48, 0.38], "O81": [6.66, 3.03, 4.53], "O82": [5.72, 7.92, 0.57], "O83": [5.09, 3.57, 2.49], "O85": [4.51, 1.13, 3.61], "O87": [8.06, 0.18, 0.39], "O88": [1.79, 6.6, 5.15], "O90": [7.3, 5.91, 7.88], "Si92": [7.15, 10.87, 6.55], "Si93": [3.05, 3.81, 10.72], "Si94": [2.05, 5.31, 2.24], "Si95": [9.3, -0.31, 1.3], "Si96": [1.07, 9.72, 3.16], "Si99": [8.59, 8.53, 6.11], "Si100": [9.65, 10.1, 3.87], "Si101": [4.67, 8.89, -0.16], "Si102": [7.11, 7.08, 0.39], "Si103": [11.54, 9.81, 8.14], "Si105": [8.46, 2.74, 9.46], "Si106": [3.22, 6.03, 4.6], "Si107": [4.67, 0.56, 5.1], "Si108": [8.31, 5.72, 2.86], "O109": [6.49, 5.21, 6.12]}}, {"charge": "−2", "unpaired_electrons": 0, "lowest_of_the_charges_tried_at_fermi_levels": "above 2.08 eV", "formation_energy_in_hse06_ev": 5.05, "formation_energy_in_r2scan_ev": 3.02, "correction_included_in_hse06_ev": 0.41, "bonds_of_the_added_O": "Hf at 2.02, Hf at 2.05, Hf at 2.18 Å", "O_atoms_that_moved_over_1.2_angstrom_and_may_have_moved_the_defect": 2, "other_minima": [{"uncorrected_energy_over_this_in_hse06_ev": 0.2, "unpaired_electrons": 0}], "unpaired_electrons_tried_in_either_method": [0], "starts": {"HSE06": 3, "r²SCAN": 14}, "largest_force_ev_per_angstrom": 0.028, "relaxed_positions_of_atoms_that_moved_over_0.15_angstrom": {"Hf2": [8.58, 5.52, 6.32], "Hf3": [0.35, 6.15, 6.69], "Hf4": [2.63, 8.45, 6.3], "Hf5": [2.97, 6.43, 9.45], "Hf6": [1.13, 9.4, -0.17], "Hf7": [3.49, 2.82, 3.35], "Hf10": [3.53, 0.92, 0.33], "Hf11": [0.34, 3.45, 4.85], "Hf12": [5.68, 6.76, 6.82], "Hf13": [10.54, 7.61, 10.26], "Hf14": [1.7, 0.61, 9.13], "Hf16": [1.45, 0.44, 5.82], "Hf17": [6.15, 4.98, 9.32], "O19": [1.17, 11.35, 3.22], "O21": [1.56, 9.18, 1.75], "O22": [9.58, 7.39, 6.7], "O23": [10.47, 0.83, 1.54], "O25": [3.18, 8.27, -0.55], "O26": [12.02, 2.45, 9.75], "O27": [7.07, 7.94, 6.21], "O28": [2.42, 6.77, 7.63], "O29": [1.16, 7.39, 10.1], "O30": [8.87, 8.88, 4.58], "O32": [4.91, 6.53, 8.68], "O33": [0.72, 5.99, 1.69], "O34": [4.17, 7.1, 5.37], "O35": [7.68, 6.86, 1.98], "O36": [8.66, 7.53, 10.88], "O37": [-0.47, 2.68, 3.22], "O38": [8.33, 6.1, 4.47], "O39": [10.73, 5.26, 5.92], "O42": [6.1, 10.78, 7.79], "O44": [4.78, 3.99, 7.61], "O45": [1.8, -0.79, 7.45], "O46": [10.34, 9.01, 8.89], "O48": [0.61, 8.24, 6.89], "O49": [7.62, 4.34, 2.58], "O50": [1.78, 0.07, 11.3], "O51": [9.91, 5.53, 2.64], "O52": [3.66, 4.51, 4.95], "O53": [1.8, 9.38, 4.61], "O54": [8.66, -0.75, 2.7], "O55": [9.28, 0.42, 5.03], "O56": [3.98, 10.81, 9.28], "O57": [8.42, 9.95, 6.86], "O58": [7.07, 3.26, 8.73], "O59": [1.91, 4.61, 9.9], "O60": [8.66, 3.5, 6.49], "O61": [4.29, 4.79, 10.25], "O62": [3.14, 6.25, 2.98], "O63": [3.19, 2.27, 10.38], "O64": [1.42, 4.34, 6.64], "O65": [11.2, 6.07, 8.87], "O66": [4.26, 10.15, 0.74], "O67": [9.16, 1.56, 8.69], "O68": [10.86, 5.82, 11.41], "O69": [11.14, 9.54, 3.69], "O70": [12.37, 10.36, 9.51], "O71": [4.73, 1.97, 6.03], "O72": [7.12, 1.85, 2.13], "O73": [11.25, 11.02, 7.1], "O74": [7.05, 5.45, 10.97], "O75": [1.68, 4.18, 3.33], "O76": [9.51, 3.97, 9.61], "O77": [5.49, 1.23, 0.17], "O78": [3.35, -0.21, 5.52], "O80": [10.59, 9.49, 0.4], "O81": [6.72, 2.82, 4.53], "O82": [5.74, 7.95, 0.61], "O83": [5.11, 3.56, 2.55], "O85": [4.48, 1.12, 3.61], "O87": [8.07, 0.17, 0.39], "O88": [1.75, 6.6, 5.15], "O90": [7.34, 5.96, 8.02], "Si91": [6.63, 3.14, 2.98], "Si92": [7.13, 10.89, 6.57], "Si93": [3.1, 3.82, 10.72], "Si94": [2.05, 5.31, 2.24], "Si95": [9.32, -0.29, 1.31], "Si96": [1.07, 9.72, 3.18], "Si99": [8.57, 8.5, 6.11], "Si100": [9.65, 10.11, 3.89], "Si101": [4.68, 8.89, -0.14], "Si102": [7.14, 7.09, 0.47], "Si103": [11.53, 9.82, 8.15], "Si104": [7.04, 1.43, 0.58], "Si105": [8.46, 2.75, 9.47], "Si106": [3.19, 6.03, 4.61], "Si107": [4.66, 0.58, 5.11], "Si108": [8.33, 5.73, 2.93], "O109": [6.47, 5.15, 5.92]}}]}